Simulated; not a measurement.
{"formula": "YNi3Ga2", "space_group": "Cmmm", "property": "electric field gradients and quadrupole couplings", "method": {"name": "r²SCAN", "program": "our DFT code", "known_error": "In our tests on 74 crystals, 83 quadrupole couplings of various elements lay typically 10% from the measured ones, and within 25% four times in five, though small ones can be far off."}, "notes": ["The gradients are for atoms at rest. Vzz is the tensor's principal value of largest size. A coupling is the size of eQVzz/h, for the isotope's tabulated quadrupole moment Q (Stone, IAEA, INDC(NDS)-0833, 2021). A site's number counts its element's sites in the structure's order."], "caution": "Some of these results are doubtful; see the notes after them.", "structure": {"cell": {"a": 5.099, "b": 8.547, "c": 4.008}, "sites": [["Y", "2a", 0, 0, 0], ["Ni", "2c", 0.5, 0, 0.5], ["Ni", "4i", 0, 0.3337, 0], ["Ga", "4f", 0.25, 0.25, 0.5]], "relaxed_in": "r²SCAN", "starting_structure": "a guess, made by putting other elements into another crystal's structure, and relaxing or resizing it with learned potentials"}, "values": {"sites": {"Y": {"Vzz_1e21_V_per_m2": 8.54, "asymmetry": 0.14}, "Ni1": {"Vzz_1e21_V_per_m2": 1.53, "asymmetry": 0.88, "isotope": "61Ni", "quadrupole_coupling_size_MHz": 5.99, "highest_NQR_line_MHz": 3.36}, "Ni2": {"Vzz_1e21_V_per_m2": 1.49, "asymmetry": 0.25, "isotope": "61Ni", "quadrupole_coupling_size_MHz": 5.84, "highest_NQR_line_MHz": 2.95}, "Ga": {"Vzz_1e21_V_per_m2": 6.72, "asymmetry": 0.4, "Vzz_axis": "at 78° to its shortest bond (to Ni)", "isotope": "69Ga", "quadrupole_coupling_size_MHz": 27.8, "highest_NQR_line_MHz": 14.3}}}, "ground_state": {"method": "r²SCAN", "program": "our DFT code", "energy_above_hull_meV_per_atom": 33, "magnetic_order": "none"}, "notes_on_the_results": {"notes": ["By Löwdin's projections, Ga's p orbital along the axis of Vzz holds 0.80 electrons, and the two across it 0.92 each on average. These counts move charge from anions to cations, so they compare only between sites with like neighbours, and to about 0.03 electron. In our tests an imbalance of under 0.2 electron followed the gradient poorly.", "The gradient at Ni1 and Ni2 is less sure than the known error says. In our repeats of gradients over 0.3 × 10²¹ V/m² that passed our other checks, our DFT code's and VASP's sizes differed by over a quarter at 17 of 48 sites of Ni and 12 of 44 of Ir, against 4% of all others.", "At Y, Ni1 and Ni2, a coarser mesh of k-points may change the gradient by up to a quarter, or by 0.04 × 10²¹ V/m² where it is small.", "Where the asymmetry is near 1, Vzz's sign and axis say little.", "The remaining notes are on the crystal's structure and ground state.", "The crystal lies 33 meV per atom above another structure of this formula, one built by analogy with a form of TbNi₃Ga₂, in space group P-62m.", "Another structure of this formula, a measured one (COD 1523637) in space group P6/mmm, lies 19 meV per atom below the crystal."]}, "run_times": {"this_property": ["Our DFT code, r²SCAN single point with electric field gradients (6 atoms, 4,608 k-points): 17 s on 16 vCPUs (Intel Xeon).", "Our DFT code, r²SCAN single point with electric field gradients (6 atoms, 2,048 k-points): 36 s on 4 vCPUs (Intel Xeon).", "Our DFT code, r²SCAN single point (6 atoms, 960 k-points): 23 s on 4 vCPUs (Intel Xeon).", "Together these used 8.5 vCPU-minutes."]}}